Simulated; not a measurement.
{"formula": "RhPt8Ga6", "space_group": "R-3", "property": "relaxed structure and formation energy", "method": {"name": "r²SCAN", "program": "our DFT code", "known_error": "On alloys and other crystals with few anions or none in our tests, it missed measured formation enthalpies by 0.05 eV per atom and volumes by 1.5% on average. Its competing phases and elements may have used any of our builds. Put on one zero, their energies agreed within 0.13 meV per atom in nine of ten, but about one magnetic run in fifty ended in another state."}, "notes": ["A learned potential took the relaxation's first steps, and DFT finished it. No distortion of lower symmetry was looked for, except any that an order of spins or orbitals brings, so the crystal may be unstable against one.", "The values with spin–orbit coupling rest on a further run, with no atom moved. All the others leave it out. In our tests on six compounds, our DFT code and VASP differed by 0.01 eV per atom on average in the coupling's effect on the formation energy.", "The hull is built from a list of measured and predicted phases of these elements, in the same method. Most of those were relaxed by a learned potential and then loosely by DFT, which in a few left the potential's cell as it was.", "In our tests the cohesive energies of 22 transition metals missed by 0.4 eV per atom on average, and a compound carries its elements' errors in proportion.", "The states at the Fermi level are averaged over about 0.1 eV.", "A label such as Pt1 counts that element's sites, in the structure's order.", "The formation energy is relative to fcc Rh, fcc Pt and α-Ga.", "Our list of phases has no other structure of this formula, so none was compared."], "values": {"formation_energy_eV_per_atom": -0.575, "energy_above_hull_meV_per_atom": 58, "cohesive_energy_eV_per_atom": 5.1, "band_gap_eV": 0.0, "states_at_fermi_level_per_eV_per_atom": 0.37, "unenhanced_sommerfeld_coefficient_mJ_per_K2_per_mol_of_atoms": 0.88, "density_g_per_cm3": 14.65, "volume_Å3_per_atom": 15.74, "magnetic_order": "none", "formation_energy_with_spin_orbit_eV_per_atom": -0.54, "band_gap_with_spin_orbit_eV": 0.0, "states_at_fermi_level_with_spin_orbit_per_eV_per_atom": 0.35, "dimensions_of_bonding": 3, "is_polar": false, "nearest_neighbours_Å": {"Pt–Ga": 2.51, "Rh–Ga": 2.57}, "neighbours": {"Rh": "6 Ga at 2.57 Å and 6 Pt at 2.98 Å", "Pt1": "6 Ga at 2.63 Å and 6 Pt at 2.94 Å", "Pt2": "5 Ga (3 at 2.51, 1 at 2.53 and 1 at 2.70 Å), 5 Pt (2 at 2.94, 2 at 3.00 and 1 at 3.04 Å) and 1 Rh at 2.98 Å", "Ga": "7 Pt at 2.51 to 2.70 Å and 1 Rh at 2.57 Å"}, "shortest_distances_of_other_pairs_Å": {"Ga–Ga": 3.09}, "lowest_mixture_of_other_formulas": [{"formula": "Pt3Ga2", "space_group": "P6_3/mmc", "share_of_atoms": 0.667, "formation_energy_eV_per_atom": -0.632, "structure_is_by_analogy": true}, {"formula": "Pt2Ga", "space_group": "Pnma", "share_of_atoms": 0.2, "formation_energy_eV_per_atom": -0.576, "structure_is_by_analogy": true}, {"formula": "RhGa", "space_group": "Pm-3m", "share_of_atoms": 0.133, "formation_energy_eV_per_atom": -0.727, "structure_is_from": "the Materials Project"}], "energy_above_that_mixture_meV_per_atom": 58}, "structure": {"cell": {"a": 7.234, "c": 15.627}, "sites": [["Rh", "3a", 0, 0, 0], ["Pt", "6c", 0, 0, 0.333], ["Pt", "18f", -0.0001, 0.3376, 0.891], ["Ga", "18f", 0, 0.6728, 0.9364]], "relaxed_in": "r²SCAN", "before_relaxation": {"source": "a calculated one from the Alexandria database", "space_group": "R-3", "cell": {"a": 7.317, "c": 15.751}, "sites": [["Rh", "3a", 0, 0, 0], ["Pt", "6c", 0, 0, 0.3331], ["Pt", "18f", 0, 0.3379, 0.8911], ["Ga", "18f", 0, 0.6728, 0.9365]]}}, "notes_on_the_results": {"notes": ["No lower state came from starting with parallel or opposed spins."]}, "run_times": {"relaxation_and_ground_state": ["The learned potential PET-MAD, first guess at the structure, which DFT may not use (15 atoms): 12 s on 4 vCPUs (Intel Xeon).", "Our DFT code, r²SCAN single point, 3 runs (15 atoms): from 11 s (6×6×6 k-mesh, light settings) to 34 s (50 k-points, spin-polarised) on 4 vCPUs, summing to 73 s.", "Our DFT code, r²SCAN single point, 7 runs: from 10 s (15 atoms, 162 k-points, spin-polarised, light settings) to 58 s (30 atoms, 108 k-points, spin-polarised, light settings) on 16 vCPUs, summing to 2.9 min.", "Our DFT code, r²SCAN relaxation (15 atoms, 162 k-points, 5 steps): 13 s on 16 vCPUs (Intel Xeon).", "Our DFT code, r²SCAN single point with band energies (15 atoms, 6×6×6 k-mesh, bands at 172 k-points): 36 s on 16 vCPUs (Intel Xeon).", "Our DFT code, r²SCAN single point with density of states (15 atoms, 80 k-points, 640-point k-mesh for the density of states): 46 s on 16 vCPUs (Intel Xeon).", "Our DFT code, r²SCAN+SOC single point with density of states (15 atoms, 80 k-points, 640-point k-mesh for the density of states): 51 s on 16 vCPUs (Intel Xeon).", "Together these used 92 vCPU-minutes."]}}